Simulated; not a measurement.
{"formula": "Ho2SiO4Se", "space_group": "Pbcm", "property": "infrared spectrum", "method": {"name": "r²SCAN, from the harmonic vibrations at Γ and the Born charges", "program": "our DFT code", "known_error": "In our tests of r²SCAN on 200 measured infrared and Raman lines of 41 crystals, half of the frequencies were within 1.6% and nine in ten within 7%, soft ones worst, but no intensity was compared with a measurement; none of those tests used our PAW files with 4f in the core."}, "notes": ["By symmetry, the optical modes are 12Ag + 14B1g + 12B2g + 10B3g, seen in Raman spectra alone; 11B1u + 13B2u + 11B3u, seen in infrared spectra alone; and 10Au, seen in neither.", "Only a few kinds of bond are examined in naming a mode's motion, so it may also stretch others.", "The lines are at their harmonic, transverse frequencies. Stability away from Γ wasn't calculated. Intensities are areas, averaged over directions and for a mole of the formula as it's written. A relative one has the largest as 100, and is null where symmetry forbids the line. Brackets give the direction of the field that is absorbed. Only the main shares of the kinetic energy are given.", "The remaining notes are on the crystal's structure and ground state.", "Ho is calculated as trivalent, with its 4f electrons held in the core, so their moment and levels are left out. Its PAW file is pslibrary's, regenerated with an added f projector that was set by agreement with VASP.", "The gap in r²SCAN is usually too narrow, but the 4f levels that are left out, above all Pr's and Tb's, can really lie inside a wide gap, and make the real one narrower still."], "values": {"infrared_active_lines": 35, "strongest_line_cm-1": 949, "its_intensity_km_per_mol": 957, "total_intensity_km_per_mol": 5956, "highest_polar_longitudinal_frequency_cm-1": 1004, "lines": [{"frequency_cm-1": 49, "symmetry": "B1u (∥ c)", "relative_intensity": 4, "raman_active": false, "kinetic_energy": "Ho 85%"}, {"frequency_cm-1": 59, "symmetry": "B2g", "relative_intensity": null, "raman_active": true, "kinetic_energy": "Ho 80%, Se 17%"}, {"frequency_cm-1": 66, "symmetry": "B1g", "relative_intensity": null, "raman_active": true, "kinetic_energy": "Ho 96%"}, {"frequency_cm-1": 66, "symmetry": "B2u (∥ b)", "relative_intensity": 4, "raman_active": false, "kinetic_energy": "Ho 56%, Se 43%"}, {"frequency_cm-1": 69, "symmetry": "Ag", "relative_intensity": null, "raman_active": true, "kinetic_energy": "Se 81%, Ho 17%"}, {"frequency_cm-1": 76, "symmetry": "B1g", "relative_intensity": null, "raman_active": true, "kinetic_energy": "Ho 93%"}, {"frequency_cm-1": 88, "symmetry": "Au", "relative_intensity": null, "raman_active": false, "kinetic_energy": "Ho 75%, O 15%"}, {"frequency_cm-1": 96, "symmetry": "Ag", "relative_intensity": null, "raman_active": true, "kinetic_energy": "Ho 85%"}, {"frequency_cm-1": 98, "symmetry": "B2u (∥ b)", "relative_intensity": 2, "raman_active": false, "kinetic_energy": "Ho 66%, Se 33%"}, {"frequency_cm-1": 101, "symmetry": "B3u (∥ a)", "relative_intensity": 7, "raman_active": false, "kinetic_energy": "Ho 78%, Se 17%"}, {"frequency_cm-1": 104, "symmetry": "B2u (∥ b)", "relative_intensity": 0, "raman_active": false, "kinetic_energy": "Ho 84%"}, {"frequency_cm-1": 106, "symmetry": "B2g", "relative_intensity": null, "raman_active": true, "kinetic_energy": "Ho 95%"}, {"frequency_cm-1": 108, "symmetry": "Ag", "relative_intensity": null, "raman_active": true, "kinetic_energy": "Ho 90%"}, {"frequency_cm-1": 116, "symmetry": "B1u (∥ c)", "relative_intensity": 3, "raman_active": false, "kinetic_energy": "Ho 89%"}, {"frequency_cm-1": 117, "symmetry": "B3g", "relative_intensity": null, "raman_active": true, "kinetic_energy": "Ho 80%"}, {"frequency_cm-1": 120, "symmetry": "B1g", "relative_intensity": null, "raman_active": true, "kinetic_energy": "Se 94%"}, {"frequency_cm-1": 123, "symmetry": "Au", "relative_intensity": null, "raman_active": false, "kinetic_energy": "Ho 94%"}, {"frequency_cm-1": 126, "symmetry": "B2u (∥ b)", "relative_intensity": 0, "raman_active": false, "kinetic_energy": "Ho 95%"}, {"frequency_cm-1": 127, "symmetry": "B1u (∥ c)", "relative_intensity": 31, "raman_active": false, "kinetic_energy": "Se 62%, Ho 31%"}, {"frequency_cm-1": 132, "symmetry": "B2g", "relative_intensity": null, "raman_active": true, "kinetic_energy": "Se 61%, Ho 29%"}, {"frequency_cm-1": 133, "symmetry": "Ag", "relative_intensity": null, "raman_active": true, "kinetic_energy": "Ho 85%"}, {"frequency_cm-1": 136, "symmetry": "B1g", "relative_intensity": null, "raman_active": true, "kinetic_energy": "Ho 93%"}, {"frequency_cm-1": 137, "symmetry": "B3u (∥ a)", "relative_intensity": 4, "raman_active": false, "kinetic_energy": "Se 72%, Ho 24%"}, {"frequency_cm-1": 141, "symmetry": "B3g", "relative_intensity": null, "raman_active": true, "kinetic_energy": "Ho 61%, Se 37%"}, {"frequency_cm-1": 144, "symmetry": "Au", "relative_intensity": null, "raman_active": false, "kinetic_energy": "Se 93%"}, {"frequency_cm-1": 151, "symmetry": "B2g", "relative_intensity": null, "raman_active": true, "kinetic_energy": "Ho 86%"}, {"frequency_cm-1": 161, "symmetry": "B1g", "relative_intensity": null, "raman_active": true, "kinetic_energy": "Ho 92%"}, {"frequency_cm-1": 162, "symmetry": "B2u (∥ b)", "relative_intensity": 10, "raman_active": false, "kinetic_energy": "Se 88%"}, {"frequency_cm-1": 164, "symmetry": "Ag", "relative_intensity": null, "raman_active": true, "kinetic_energy": "Se 90%"}, {"frequency_cm-1": 169, "symmetry": "B3u (∥ a)", "relative_intensity": 0, "raman_active": false, "kinetic_energy": "Ho 99%"}, {"frequency_cm-1": 175, "symmetry": "B1g", "relative_intensity": null, "raman_active": true, "kinetic_energy": "Se 79%"}, {"frequency_cm-1": 178, "symmetry": "B3u (∥ a)", "relative_intensity": 14, "raman_active": false, "kinetic_energy": "Se 84%"}, {"frequency_cm-1": 182, "symmetry": "B3g", "relative_intensity": null, "raman_active": true, "kinetic_energy": "Se 52%, Ho 46%"}, {"frequency_cm-1": 223, "symmetry": "B1u (∥ c)", "relative_intensity": 3, "raman_active": false, "kinetic_energy": "O 53%, Si 34%", "motion": "shifts SiO₄ groups"}, {"frequency_cm-1": 234, "symmetry": "B2u (∥ b)", "relative_intensity": 41, "raman_active": false, "kinetic_energy": "O 49%, Si 32%, Ho 17%", "motion": "shifts SiO₄ groups"}, {"frequency_cm-1": 236, "symmetry": "B2g", "relative_intensity": null, "raman_active": true, "kinetic_energy": "O 84%", "motion": "turns SiO₄ groups"}, {"frequency_cm-1": 238, "symmetry": "B2g", "relative_intensity": null, "raman_active": true, "kinetic_energy": "O 57%, Si 35%", "motion": "shifts SiO₄ groups"}, {"frequency_cm-1": 248, "symmetry": "B1g", "relative_intensity": null, "raman_active": true, "kinetic_energy": "O 71%, Si 25%", "motion": "shifts SiO₄ groups"}, {"frequency_cm-1": 249, "symmetry": "B1u (∥ c)", "relative_intensity": 26, "raman_active": false, "kinetic_energy": "O 58%, Si 19%", "motion": "shifts SiO₄ groups"}, {"frequency_cm-1": 256, "symmetry": "B3u (∥ a)", "relative_intensity": 17, "raman_active": false, "kinetic_energy": "O 91%", "motion": "turns SiO₄ groups"}, {"frequency_cm-1": 259, "symmetry": "Au", "relative_intensity": null, "raman_active": false, "kinetic_energy": "O 88%", "motion": "turns SiO₄ groups"}, {"frequency_cm-1": 261, "symmetry": "B1g", "relative_intensity": null, "raman_active": true, "kinetic_energy": "O 76%"}, {"frequency_cm-1": 268, "symmetry": "B3g", "relative_intensity": null, "raman_active": true, "kinetic_energy": "O 75%"}, {"frequency_cm-1": 275, "symmetry": "Ag", "relative_intensity": null, "raman_active": true, "kinetic_energy": "O 72%, Si 18%", "motion": "shifts SiO₄ groups"}, {"frequency_cm-1": 279, "symmetry": "B2u (∥ b)", "relative_intensity": 4, "raman_active": false, "kinetic_energy": "O 61%, Si 34%", "motion": "shifts SiO₄ groups"}, {"frequency_cm-1": 281, "symmetry": "Au", "relative_intensity": null, "raman_active": false, "kinetic_energy": "O 70%, Ho 17%", "motion": "shifts SiO₄ groups"}, {"frequency_cm-1": 283, "symmetry": "B2g", "relative_intensity": null, "raman_active": true, "kinetic_energy": "O 95%", "motion": "turns SiO₄ groups"}, {"frequency_cm-1": 289, "symmetry": "B3u (∥ a)", "relative_intensity": 41, "raman_active": false, "kinetic_energy": "O 64%, Ho 17%", "motion": "shifts SiO₄ groups"}, {"frequency_cm-1": 300, "symmetry": "B1u (∥ c)", "relative_intensity": 0, "raman_active": false, "kinetic_energy": "O 95%", "motion": "turns SiO₄ groups"}, {"frequency_cm-1": 301, "symmetry": "B1g", "relative_intensity": null, "raman_active": true, "kinetic_energy": "O 80%, Si 18%", "motion": "turns SiO₄ groups"}, {"frequency_cm-1": 325, "symmetry": "Ag", "relative_intensity": null, "raman_active": true, "kinetic_energy": "O 91%", "motion": "stretches Ho–O"}, {"frequency_cm-1": 326, "symmetry": "B3g", "relative_intensity": null, "raman_active": true, "kinetic_energy": "O 91%", "motion": "stretches Ho–O"}, {"frequency_cm-1": 327, "symmetry": "B2u (∥ b)", "relative_intensity": 3, "raman_active": false, "kinetic_energy": "O 92%", "motion": "turns SiO₄ groups"}, {"frequency_cm-1": 334, "symmetry": "B2g", "relative_intensity": null, "raman_active": true, "kinetic_energy": "O 70%, Si 27%", "motion": "shifts SiO₄ groups"}, {"frequency_cm-1": 356, "symmetry": "B1g", "relative_intensity": null, "raman_active": true, "kinetic_energy": "O 73%, Si 25%", "motion": "shifts SiO₄ groups"}, {"frequency_cm-1": 363, "symmetry": "Ag", "relative_intensity": null, "raman_active": true, "kinetic_energy": "O 93%", "motion": "bends SiO₄ groups"}, {"frequency_cm-1": 363, "symmetry": "B3g", "relative_intensity": null, "raman_active": true, "kinetic_energy": "O 93%", "motion": "bends SiO₄ groups"}, {"frequency_cm-1": 373, "symmetry": "B1u (∥ c)", "relative_intensity": 1, "raman_active": false, "kinetic_energy": "O 98%", "motion": "turns SiO₄ groups"}, {"frequency_cm-1": 383, "symmetry": "B2u (∥ b)", "relative_intensity": 0, "raman_active": false, "kinetic_energy": "O 95%", "motion": "turns SiO₄ groups"}, {"frequency_cm-1": 387, "symmetry": "Au", "relative_intensity": null, "raman_active": false, "kinetic_energy": "O 100%", "motion": "bends SiO₄ groups"}, {"frequency_cm-1": 401, "symmetry": "B3u (∥ a)", "relative_intensity": 0, "raman_active": false, "kinetic_energy": "O 98%", "motion": "bends SiO₄ groups"}, {"frequency_cm-1": 417, "symmetry": "B1u (∥ c)", "relative_intensity": 23, "raman_active": false, "kinetic_energy": "O 76%, Si 22%", "motion": "bends SiO₄ groups"}, {"frequency_cm-1": 443, "symmetry": "B2u (∥ b)", "relative_intensity": 24, "raman_active": false, "kinetic_energy": "O 79%, Si 20%", "motion": "bends SiO₄ groups"}, {"frequency_cm-1": 451, "symmetry": "B3g", "relative_intensity": null, "raman_active": true, "kinetic_energy": "O 99%", "motion": "bends SiO₄ groups"}, {"frequency_cm-1": 454, "symmetry": "B2g", "relative_intensity": null, "raman_active": true, "kinetic_energy": "O 81%, Si 18%", "motion": "bends SiO₄ groups"}, {"frequency_cm-1": 464, "symmetry": "B1g", "relative_intensity": null, "raman_active": true, "kinetic_energy": "O 79%, Si 18%", "motion": "bends SiO₄ groups"}, {"frequency_cm-1": 471, "symmetry": "Ag", "relative_intensity": null, "raman_active": true, "kinetic_energy": "O 100%", "motion": "bends SiO₄ groups"}, {"frequency_cm-1": 514, "symmetry": "Au", "relative_intensity": null, "raman_active": false, "kinetic_energy": "O 97%", "motion": "bends SiO₄ groups"}, {"frequency_cm-1": 522, "symmetry": "Au", "relative_intensity": null, "raman_active": false, "kinetic_energy": "O 72%, Si 26%", "motion": "bends SiO₄ groups"}, {"frequency_cm-1": 528, "symmetry": "B1u (∥ c)", "relative_intensity": 26, "raman_active": false, "kinetic_energy": "O 71%, Si 28%", "motion": "bends SiO₄ groups"}, {"frequency_cm-1": 536, "symmetry": "B3u (∥ a)", "relative_intensity": 36, "raman_active": false, "kinetic_energy": "O 69%, Si 29%", "motion": "bends SiO₄ groups"}, {"frequency_cm-1": 539, "symmetry": "B3u (∥ a)", "relative_intensity": 0, "raman_active": false, "kinetic_energy": "O 99%", "motion": "bends SiO₄ groups"}, {"frequency_cm-1": 552, "symmetry": "B2u (∥ b)", "relative_intensity": 6, "raman_active": false, "kinetic_energy": "O 83%, Si 15%", "motion": "bends SiO₄ groups"}, {"frequency_cm-1": 567, "symmetry": "B3g", "relative_intensity": null, "raman_active": true, "kinetic_energy": "O 77%, Si 22%", "motion": "bends SiO₄ groups"}, {"frequency_cm-1": 570, "symmetry": "Ag", "relative_intensity": null, "raman_active": true, "kinetic_energy": "O 77%, Si 23%", "motion": "bends SiO₄ groups"}, {"frequency_cm-1": 571, "symmetry": "B2g", "relative_intensity": null, "raman_active": true, "kinetic_energy": "O 83%, Si 16%", "motion": "bends SiO₄ groups"}, {"frequency_cm-1": 593, "symmetry": "B1g", "relative_intensity": null, "raman_active": true, "kinetic_energy": "O 85%", "motion": "bends SiO₄ groups"}, {"frequency_cm-1": 838, "symmetry": "B1u (∥ c)", "relative_intensity": 47, "raman_active": false, "kinetic_energy": "O 61%, Si 39%", "motion": "stretches Si–O antisymmetrically"}, {"frequency_cm-1": 840, "symmetry": "Au", "relative_intensity": null, "raman_active": false, "kinetic_energy": "O 97%", "motion": "stretches Si–O symmetrically"}, {"frequency_cm-1": 848, "symmetry": "B3g", "relative_intensity": null, "raman_active": true, "kinetic_energy": "O 95%", "motion": "stretches Si–O"}, {"frequency_cm-1": 854, "symmetry": "B2g", "relative_intensity": null, "raman_active": true, "kinetic_energy": "O 61%, Si 38%", "motion": "stretches Si–O antisymmetrically"}, {"frequency_cm-1": 855, "symmetry": "B3u (∥ a)", "relative_intensity": 5, "raman_active": false, "kinetic_energy": "O 98%", "motion": "stretches Si–O symmetrically"}, {"frequency_cm-1": 856, "symmetry": "Ag", "relative_intensity": null, "raman_active": true, "kinetic_energy": "O 98%", "motion": "stretches Si–O symmetrically"}, {"frequency_cm-1": 869, "symmetry": "B2u (∥ b)", "relative_intensity": 73, "raman_active": false, "kinetic_energy": "O 64%, Si 36%", "motion": "stretches Si–O antisymmetrically"}, {"frequency_cm-1": 881, "symmetry": "B1g", "relative_intensity": null, "raman_active": true, "kinetic_energy": "O 63%, Si 37%", "motion": "stretches Si–O antisymmetrically"}, {"frequency_cm-1": 931, "symmetry": "B1u (∥ c)", "relative_intensity": 48, "raman_active": false, "kinetic_energy": "O 57%, Si 43%", "motion": "stretches Si–O antisymmetrically"}, {"frequency_cm-1": 935, "symmetry": "B3g", "relative_intensity": null, "raman_active": true, "kinetic_energy": "O 61%, Si 39%", "motion": "stretches Si–O antisymmetrically"}, {"frequency_cm-1": 939, "symmetry": "Au", "relative_intensity": null, "raman_active": false, "kinetic_energy": "O 57%, Si 43%", "motion": "stretches Si–O antisymmetrically"}, {"frequency_cm-1": 942, "symmetry": "B2g", "relative_intensity": null, "raman_active": true, "kinetic_energy": "O 55%, Si 45%", "motion": "stretches Si–O antisymmetrically"}, {"frequency_cm-1": 945, "symmetry": "B1g", "relative_intensity": null, "raman_active": true, "kinetic_energy": "O 55%, Si 45%", "motion": "stretches Si–O antisymmetrically"}, {"frequency_cm-1": 948, "symmetry": "Ag", "relative_intensity": null, "raman_active": true, "kinetic_energy": "O 59%, Si 41%", "motion": "stretches Si–O antisymmetrically"}, {"frequency_cm-1": 949, "symmetry": "B3u (∥ a)", "relative_intensity": 100, "raman_active": false, "kinetic_energy": "O 57%, Si 43%", "motion": "stretches Si–O antisymmetrically"}, {"frequency_cm-1": 980, "symmetry": "B2u (∥ b)", "relative_intensity": 17, "raman_active": false, "kinetic_energy": "O 55%, Si 45%", "motion": "stretches Si–O antisymmetrically"}]}, "structure": {"cell": {"a": 5.971, "b": 6.891, "c": 10.724}, "sites": [["Ho", "4c", 0.1079, 0.25, 0], ["Ho", "4d", 0.3684, 0.5283, 0.25], ["Si", "4c", 0.6125, 0.25, 0], ["O", "8e", 0.2236, 0.5682, 0.0319], ["O", "8e", 0.4451, 0.2407, 0.6208], ["Se", "4d", 0.0756, 0.8731, 0.25]], "relaxed_in": "r²SCAN", "starting_structure": "a calculated one from the Materials Project"}, "ground_state": {"method": "r²SCAN", "program": "our DFT code", "energy_above_hull_meV_per_atom": 0, "magnetic_order_without_4f_moments": "none"}, "notes_on_the_results": {"notes": ["The Born charges, as means over directions and each element's atoms, are 3.99 for Ho, 3.39 for Si, −2.31 for O and −2.13 for Se. A line's dipole needn't follow from the mean Born charges, since their principal values run from −2.72 to −1.82 for O and from −2.54 to −1.75 for Se."]}, "run_times": {"this_property": ["Our DFT code, r²SCAN DFPT Γ-point phonons, permittivity and Born charges with their ground state (32 atoms, 24 k-points, 192-point k-mesh for the field's response in a reduced basis): 20 min on 16 vCPUs (Intel Xeon)."]}}